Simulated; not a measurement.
{"formula": "La2Cu4Zn3Ga", "space_group": "P-4m2", "property": "plasma frequency and Fermi velocity", "method": {"name": "r²SCAN", "program": "The DFT code and BoltzTraP2 26.3.1", "known_error": "In our tests on 28 metals, its plasma frequencies missed the measured ones by 13% in the median and were mostly too high, most of all in the magnets Fe and FeSn, at 1.7 and 2.6 times the measured."}, "notes": ["BoltzTraP2 interpolated the bands from 720 irreducible k-points. The sums over the Fermi surface are at 300 K, without spin–orbit coupling. The plasma frequency is Drude's, unscreened. All electrons are taken to have one mean free path λ, which isn't calculated. Correlations that make electrons heavier are left out."], "structure": {"cell": {"a": 4.376, "c": 9.489}, "sites": [["La", "2g", 0, 0.5, 0.2448], ["Cu", "1a", 0, 0, 0], ["Cu", "1b", 0.5, 0.5, 0], ["Cu", "2g", 0, 0.5, 0.6258], ["Zn", "1c", 0.5, 0.5, 0.5], ["Zn", "2g", 0, 0.5, 0.8825], ["Ga", "1d", 0, 0, 0.5]], "relaxed_in": "r²SCAN", "starting_structure": "a calculated one from the Alexandria database"}, "values": {"plasma_frequency_eV": 3.79, "rms_fermi_velocity_1e5_m_per_s": 4.17, "resistivity_times_mean_free_path_1e-16_ohm_m2": 15.5, "lowest_plasma_frequency_eV": 3.09, "highest_plasma_frequency_eV": 4.1, "resistivity_times_mean_free_path_along_best_axis_1e-16_ohm_m2": 13.0, "resistivity_times_mean_free_path_along_worst_axis_1e-16_ohm_m2": 25.7}, "ground_state": {"method": "r²SCAN", "program": "dft", "energy_above_hull_meV_per_atom": 53, "magnetic_order": "none"}, "notes_on_the_results": {"notes": ["The plasma frequency is 4.10 eV in the ab plane and 3.09 along c, with a root mean square of 3.79. On their own k-mesh, these sums have 0.57 states per eV and atom at the Fermi level.", "The resistivity times λ is 13.0 × 10⁻¹⁶ Ω m² in the ab plane and 25.7 along c, with a harmonic mean of 15.5."]}, "run_times": {"this_property": ["r²SCAN single point with band energies (10 atoms, 294 k-points, bands at 50 k-points): 29 s on 4 vCPUs (AMD EPYC).", "r²SCAN single point with band energies, 6 runs (10 atoms, 294 k-points): from 14 s (bands at 126 k-points) to 34 s (bands at 320 k-points) on 16 vCPUs (AMD EPYC), summing to 2.5 min.", "BoltzTraP2, band interpolation and Boltzmann transport, 4 runs (10 atoms, 8 bands): from 4 s (50 irreducible k-points) to 9 s (720 irreducible k-points) on 4 vCPUs (AMD EPYC), summing to 23 s.", "Together these used 44 vCPU-minutes."]}}